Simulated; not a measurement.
{"title": "CF₄ breaking its C–F bond, on bare β-Si₃N₄(0001)", "sort": "an etchant's dissociation", "process": "chemical etching, by neutral molecules or atoms in a vacuum, with no ions, light or solvent", "equation": "the surface + CF₄(g) → CF₂ (on 1 N) + 2 F (each on 1 Si), with the surface's Si85–N100 formed", "notation": "A star marks an atom that is bound to the rest of the solid, a dot a dangling bond, and (g) one molecule or atom in the gas.", "surface": "bare β-Si₃N₄(0001).", "molecules": ["CF₄, carbon tetrafluoride"], "series": [{"series": "A molecule breaks one of its bonds on a bare surface (the surface: bare β-Si₃N₄(0001))", "what_changes": "the etchant", "here": "CF₄"}, {"series": "A molecule breaks one of its bonds on a bare surface (the etchant: CF₄)", "what_changes": "the surface and its site", "here": "bare β-Si₃N₄(0001)"}], "method": {"slab": "The slab was cut from the bulk crystal, with five atomic planes. Its lowest layers are held at the bulk's places, and their cut bonds are capped with H. Its top was annealed with the learned potential PET-MAD-S 1.6, and r²SCAN+rVV10 then chose among several forms. For this record DFT relaxed all but the 60 held atoms of the slab's 123 (Si₄₅N₆₀H₁₈), in a periodic cell of 13.16 by 13.16 Å at 120° (1.50 nm²) that is 25 Å high.", "dft": "Plane-wave PAW DFT, with a cutoff of 570 eV (around which the plane waves fade out), the Γ point alone, Gaussian smearing of 0.01 eV and a dipole correction. Each gas is one molecule in a box, at the same cutoff. Structures were converged on r²SCAN+rVV10's own forces, to 0.03 eV/Å unless a doubt says otherwise, by our optimiser, in which a learned potential only chooses the next point. Each energy is then a single point with a search for lower electronic states, magnetic ones included. The values in HSE06-D3(BJ), rev-vdW-DF2 and RPBE are such single points on r²SCAN+rVV10's structures, and not those methods' own minima or saddles. RPBE has no dispersion term, so can put a state that dispersion binds, as it does a large adsorbed molecule, far too high.", "search": "Paths were searched with the potential PET-MAD (PET-MAD-S 1.6, learned from r²SCAN without spin), with D3(BJ) added. From 8 choices of reacting atoms it relaxed 109 poses with the bonds half made, tried to climb from 16 of them to saddles, and drove the bonds from 10 other starts, and found 10 paths, repeats included. One of the lowest paths was then tried in DFT. Each saddle has a negative curvature in DFT, and was followed down on both sides. A lower path, or another reaction altogether, may exist. Any barrier between the gas and the path's start wasn't searched for in DFT. Beside those counts, a second search from 25 new starts, with another learned potential, offered DFT no further path. The lowest product was sought from poses of the whole gas, and then by 419 relaxations in another learned potential, with the fragments set down at random sites or as in like cases' products. DFT relaxed 3 of the forms that those searches gave. The times that are listed leave out those searches' runs on the potentials.", "zero_point_terms": "They are harmonic, from the vibrations of 13 atoms at and around the reacting bonds, with all the others held.", "warnings": "The optimiser's points go through the program's interface for dynamics, which can warn of a trajectory's energy whenever the search jumps to an unrelated structure. A real change of electronic state at a given structure shows against its single point, and is then listed as a doubt."}, "known_errors": ["This sort of step hasn't been checked against measurements. Where 17 saddles from the same search were set against experiments, mostly for small molecules on silicon and metals, r²SCAN+rVV10's energy from the gas was off by 0.38 eV on average (70% of their mean size), and too low in 16.", "In a random 44 steps with a whole barrier, a harder search from another seed moved that by a mean 0.04 eV (3%), and lowered no highest saddle by over 0.05 eV, but in two it found only a barrier 0.3 or 0.5 eV (5 or 48%) higher. Of eight with a partial or stray path, it lowered one by 1.05 eV (75% of those barriers' mean). Of 11 with no barrier, it gave a saddle in one. ", "Energies are electronic ones, extrapolated to no smearing, with no zero-point, thermal or entropy terms and no spin–orbit coupling. They hold for this slab and coverage, and the slab's size wasn't varied for this case.", "The usual search tries only some starts, at nearby pairs of sites, so for a dissociation it can miss a much easier route, such as an attack from another side or by a farther atom."], "doubts": ["This is the cleaved face, whose threefold Si and twofold N atoms have states in the gap. The crystal's own narrow channels run straight through the slab, to its held back.", "Some of these results are doubtful; see the notes after them."], "reacting_bonds": {"mechanism_searched": "One C–F bond parts. The halves were drawn towards open atoms of the surface, but are free to end anywhere, or to part further.", "site_and_mechanism": "with F drawn to Si and C to N", "bonds_to_break": ["F125–C124"], "pairs_that_the_search_drew_together": ["Si85–F125", "N99–C124"]}, "outcome": "One saddle was found on the path. The lowest product found with no other bond of the gas parted is CF₃ (on 1 N) + F (on 1 Si).", "values": [{"quantity": "barrier", "definition": "The energy of the saddle less that of the adsorbed complex. The path itself starts 0.04 eV above the latter, and no barrier between those two was calculated.", "eV": {"r²SCAN+rVV10": 0.52, "HSE06-D3(BJ)": 0.95, "rev-vdW-DF2": 0.39, "RPBE": 0.41}, "agreement": "The slab's 3 methods with dispersion span 0.56 eV, or 108% of r²SCAN+rVV10's value.", "zero_point_term_to_add_eV": {"r²SCAN+rVV10": -0.06}}, {"quantity": "saddle's energy from the gas", "definition": "The energy of the saddle less that of the reactants apart. It's negative where the saddle lies below the gas's level.", "eV": {"r²SCAN+rVV10": 0.1, "HSE06-D3(BJ)": 0.68, "rev-vdW-DF2": 0.16, "RPBE": 0.73}, "agreement": "The slab's 3 methods with dispersion agree on the sign, and span 0.58 eV. RPBE, without dispersion, has the same sign as r²SCAN+rVV10.", "zero_point_term_to_add_eV": {"r²SCAN+rVV10": -0.03}}, {"quantity": "reverse barrier", "definition": "The energy of the saddle less that of the path's end.", "eV": {"r²SCAN+rVV10": 5.1, "HSE06-D3(BJ)": 5.35, "rev-vdW-DF2": 4.87, "RPBE": 4.45}, "agreement": "The slab's 3 methods with dispersion span 0.48 eV, or 9% of r²SCAN+rVV10's value.", "zero_point_term_to_add_eV": {"r²SCAN+rVV10": -0.08}}, {"quantity": "largest rise", "definition": "Each method's own largest rise from one state to a later one, between the reactants and the products, among the states that it calculated. In r²SCAN+rVV10 it's from the adsorbed complex to the saddle.", "eV": {"r²SCAN+rVV10": 0.52, "HSE06-D3(BJ)": 0.95, "rev-vdW-DF2": 0.39, "RPBE": 0.73}, "agreement": "The slab's 3 methods with dispersion span 0.56 eV, or 108% of r²SCAN+rVV10's value.", "zero_point_term_to_add_eV": {"r²SCAN+rVV10": -0.06}}, {"quantity": "adsorption energy", "definition": "The energy of the adsorbed complex less that of the reactants apart. It's negative where the gas binds, before it reacts. Only places near the reacting sites were searched.", "eV": {"r²SCAN+rVV10": -0.42, "HSE06-D3(BJ)": -0.27, "rev-vdW-DF2": -0.23, "RPBE": 0.32}, "agreement": "The slab's 3 methods with dispersion agree on the sign, and span 0.19 eV, or 45% of r²SCAN+rVV10's value. RPBE, without dispersion, has the opposite sign to r²SCAN+rVV10.", "zero_point_term_to_add_eV": {"r²SCAN+rVV10": 0.03}}, {"quantity": "reaction energy", "definition": "The energy of the path's end less that of the reactants apart. It's negative where the step releases energy. The product is the minimum in which this path ends, and may not be the lowest.", "eV": {"r²SCAN+rVV10": -5.0, "HSE06-D3(BJ)": -4.67, "rev-vdW-DF2": -4.71, "RPBE": -3.72}, "agreement": "The slab's 3 methods with dispersion agree on the sign, and span 0.33 eV, or 7% of r²SCAN+rVV10's value. RPBE, without dispersion, has the same sign as r²SCAN+rVV10.", "zero_point_term_to_add_eV": {"r²SCAN+rVV10": 0.04}}, {"quantity": "reaction energy to the lowest product found, with no further reaction", "definition": "The energy of the same bond's splitting, to the lowest product of a separate search over sites and conformers, which a learned potential proposed and DFT relaxed. No path to that product was calculated. This case's series take this value. In it C124 is bonded to F126, F127, F128 and N102; F125 is bonded to Si85. The lowest product also has Si90–N103 formed, which its energy includes. The path's own product is lower, but has reacted further.", "eV": {"r²SCAN+rVV10": -3.42, "HSE06-D3(BJ)": -3.2, "rev-vdW-DF2": -3.23, "RPBE": -2.34}, "agreement": "The slab's 3 methods with dispersion agree on the sign, and span 0.22 eV, or 6% of r²SCAN+rVV10's value. RPBE, without dispersion, has the same sign as r²SCAN+rVV10."}], "rate_constants": {"about": "log₁₀ of rates in s⁻¹ over one saddle at one site, by harmonic transition-state theory. Each takes its method's energies, and r²SCAN+rVV10's quantum vibrations of the atoms that the zero-point terms cover, with those under 50 cm⁻¹ raised to that. The spread is that of the methods with dispersion. It isn't the whole error, since tunnelling, other paths, anharmonic motion and the other atoms' entropy are left out. None is given where a barrier is too low for the theory, or from a molecule that the method binds by under 3kT. They haven't been checked against measurements, and aren't rates of growth or etching.", "tables": [{"of": "From the gas over the saddle. It's for a free site and an ideal gas at 1 Torr, and holds while adsorbed molecules mostly desorb again. None is given where they would mostly fill the site.", "rates": [{"celsius": 25, "log10_per_second": {"r²SCAN+rVV10": 0.5, "HSE06-D3(BJ)": -9.3, "rev-vdW-DF2": -0.5, "RPBE": -10.1}, "spread_in_decades": 9.8}, {"celsius": 250, "log10_per_second": {"r²SCAN+rVV10": 1.5, "HSE06-D3(BJ)": -4.1, "rev-vdW-DF2": 0.9, "RPBE": -4.5}, "spread_in_decades": 5.6}, {"celsius": 600, "log10_per_second": {"r²SCAN+rVV10": 2.3, "HSE06-D3(BJ)": -1.1, "rev-vdW-DF2": 1.9, "RPBE": -1.3}, "spread_in_decades": 3.4}]}, {"of": "From the adsorbed complex over the saddle. The molecule can desorb instead, so this doesn't rank gases by how readily they react.", "rates": [{"celsius": 25, "log10_per_second": {"r²SCAN+rVV10": 5.2, "HSE06-D3(BJ)": -2.1, "rev-vdW-DF2": 7.4, "RPBE": null}, "spread_in_decades": 9.5}, {"celsius": 250, "log10_per_second": {"r²SCAN+rVV10": 8.7, "HSE06-D3(BJ)": 4.6, "rev-vdW-DF2": 10.0, "RPBE": null}, "spread_in_decades": 5.4}, {"celsius": 600, "log10_per_second": {"r²SCAN+rVV10": 10.7, "HSE06-D3(BJ)": 8.2, "rev-vdW-DF2": null, "RPBE": null}}]}, {"of": "Backwards from the path's end over the saddle.", "rates": [{"celsius": 25, "log10_per_second": {"r²SCAN+rVV10": -71.1, "HSE06-D3(BJ)": -75.3, "rev-vdW-DF2": -67.1, "RPBE": -60.0}, "spread_in_decades": 8.2}, {"celsius": 250, "log10_per_second": {"r²SCAN+rVV10": -34.2, "HSE06-D3(BJ)": -36.6, "rev-vdW-DF2": -32.0, "RPBE": -27.9}, "spread_in_decades": 4.6}, {"celsius": 600, "log10_per_second": {"r²SCAN+rVV10": -14.6, "HSE06-D3(BJ)": -16.0, "rev-vdW-DF2": -13.2, "RPBE": -10.8}, "spread_in_decades": 2.8}]}]}, "states": {"about": "All of these are r²SCAN+rVV10's, unless a key names another method. An atom's number is its place in the cell, and a bonded neighbour is any atom within about 1.3 times the sum of the covalent radii, which at a saddle can be a mere contact. Energies count from the surface before the step, with any arriving gas far away. An imaginary wavenumber is from DFT's curvature along a direction that the optimiser's model gave, so its size is a lower limit. Stiff vibrations are the harmonic ones above 1300 cm⁻¹, of the atoms around the reacting bonds alone. Atoms' moments are Hirshfeld's. A slab's gap and edges are those of the whole thin slab at its k-points, surface states and underside included, so they aren't the material's own. Where a molecule has no bound empty level, its LUMO is a state of its box. The dipole is the whole cell's, and is positive where its positive end is on top.", "in_order": [{"state": "the surface before the step", "is": "a minimum", "bonded_neighbours_Å": {"Si85": "N99 1.60, N79 1.70, N94 1.74", "N99": "Si85 1.60, Si72 1.68"}, "bader_charges_e": {"Si85": 3.04, "N99": -2.25}, "gap_eV": {"r²SCAN+rVV10": 2.91, "HSE06-D3(BJ)": 3.8}, "band_edges_from_the_vacuum_eV": {"r²SCAN+rVV10": {"highest_filled": -6.19, "lowest_empty": -3.28}, "HSE06-D3(BJ)": {"highest_filled": -6.75, "lowest_empty": -2.95}}, "dipole_e_Å": -1.13}, {"state": "the arriving gas", "is": "a molecule of CF₄", "lengths_Å": {"F125–C124": 1.32}, "bonded_neighbours_Å": {"C124": "F126 1.32, F125 1.32, F128 1.32, F127 1.32", "F125": "C124 1.32"}, "bader_charges_e": {"C124": 2.66, "F125": -0.66}, "homo_lumo_gap_eV": {"r²SCAN+rVV10": 10.81, "HSE06-D3(BJ)": 11.9}}, {"state": "the adsorbed complex", "is": "a minimum off the path, the lowest that was found with the gas whole, which may lie at another site", "energy_eV": -0.42, "lengths_Å": {"F125–C124": 1.43, "F125–Si85": 1.95, "C124–Si85": 3.05}, "stiff_vibrations_per_cm": [1318, 1349], "bonded_neighbours_Å": {"Si85": "N99 1.60, N79 1.71, N94 1.76, F125 1.95", "C124": "F126 1.29, F127 1.30, F128 1.30, F125 1.43", "F125": "C124 1.43, Si85 1.95"}, "bader_charges_e": {"Si85": 3.16, "C124": 2.64, "F125": -0.7, "sum over the atoms from the gas": -0.03}, "gap_eV": {"r²SCAN+rVV10": 2.86, "HSE06-D3(BJ)": 3.75}, "dipole_e_Å": -0.69}, {"state": "the path's start", "is": "a minimum", "energy_eV": -0.38, "lengths_Å": {"F125–C124": 1.43, "Si85–F125": 3.59, "N99–C124": 3.26}, "other_bonds_since_the_reactants": "Si91–F125 formed"}, {"state": "the saddle", "is": "a saddle", "energy_eV": 0.1, "lengths_Å": {"F125–C124": 2.22, "Si85–F125": 3.45, "N99–C124": 3.24}, "imaginary_wavenumber_per_cm": 83, "stiff_vibrations_per_cm": [1413, 1456], "bonded_neighbours_Å": {"Si85": "N99 1.61, N79 1.70, N94 1.72", "N99": "Si85 1.61, Si72 1.68", "C124": "F127 1.27, F126 1.28, F128 1.28", "F125": "Si91 1.62"}, "bader_charges_e": {"Si85": 3.05, "N99": -2.26, "C124": 2.38, "F125": -0.85, "sum over the atoms from the gas": -0.4}, "moments_muB": {"cell": 0.0, "C124": -0.29, "N104": 0.22}, "gap_eV": {"r²SCAN+rVV10": 0.1, "HSE06-D3(BJ)": 0.34}, "dipole_e_Å": -0.63, "other_bonds_since_the_reactants": "Si91–F125 formed"}, {"state": "the path's end", "is": "a minimum", "energy_eV": -5.0, "lengths_Å": {"F125–C124": 2.66, "Si85–F125": 3.86, "N99–C124": 1.27}, "stiff_vibrations_per_cm": [1369, 1690], "bonded_neighbours_Å": {"Si85": "N79 1.67, N94 1.71, N100 1.91, N99 2.07", "N99": "C124 1.27, Si72 1.89, Si85 2.07", "C124": "N99 1.27, F126 1.28, F128 1.30", "F125": "Si91 1.59"}, "bader_charges_e": {"Si85": 3.01, "N99": -1.71, "C124": 2.24, "F125": -0.87, "sum over the atoms from the gas": -0.81}, "gap_eV": {"r²SCAN+rVV10": 1.43, "HSE06-D3(BJ)": 2.25}, "dipole_e_Å": -1.1, "other_bonds_since_the_reactants": "Si85–N100, Si89–F127 and Si91–F125 formed, and C124–F127 parted"}]}, "structures": {"about": "Positions in Å of the reacting groups and the atoms that hold them, with the vacuum along +z. The minima and saddles are r²SCAN+rVV10's. The slab is periodic in its plane, so two bonded atoms may be printed a cell apart.", "the path's start": "Si72 -1.17 2.41 11.63; N79 2.03 1.44 11.54; Si85 1.35 2.37 12.78; Si89 -2.71 -0.04 12.79; Si91 1.32 5.28 12.88; N94 2.20 3.80 13.25; N99 -0.24 2.38 13.03; N100 4.65 2.40 13.04; C124 -0.48 4.49 15.50; F125 0.18 5.28 14.51; F126 -0.67 5.32 16.50; F127 -1.58 4.05 15.02; F128 0.35 3.54 15.84", "the saddle": "Si72 -1.17 2.40 11.64; N79 2.02 1.44 11.54; Si85 1.34 2.39 12.79; Si89 -2.71 -0.04 12.78; Si91 1.23 5.29 13.02; N94 2.20 3.80 13.24; N99 -0.24 2.37 13.04; N100 4.67 2.42 13.03; C124 -1.31 4.24 15.46; F125 0.27 5.29 14.32; F126 -1.57 5.30 16.12; F127 -2.26 3.73 14.80; F128 -0.51 3.41 16.04", "the path's end": "Si72 -1.17 2.42 11.56; N79 1.98 1.34 11.46; Si85 2.11 2.36 12.77; Si89 -2.56 0.06 13.06; Si91 1.16 5.44 13.06; N94 2.17 3.99 13.30; N99 0.05 2.41 13.00; N100 4.02 2.42 12.84; C124 -0.36 2.74 14.16; F125 0.20 5.34 14.32; F126 -1.48 3.28 14.45; F127 -2.12 0.92 14.33; F128 0.37 2.59 15.22"}, "notes_on_the_results": {"doubts": ["By the path's end, C124–F127 parted too. The search didn't ask for that, and the energies include it."]}, "run_times": ["search for the step's paths with the learned potential PET-MAD and D3(BJ) (128 atoms): 3,770 s on 16 vCPUs (AMD EPYC).", "starts for a second search with the learned potential PET-MAD and D3(BJ) (128 atoms): 649 s on 8 vCPUs (AMD EPYC).", "searches for saddles and their ends with a learned potential, and not DFT (128 atoms): 159 s on one shared H100.", "r²SCAN+rVV10 relaxation, with the learned potential PET-MAD choosing the steps, 7 runs (123 to 128 atoms): 40 to 96 s each on 16 vCPUs (AMD EPYC, AMD EPYC 9755, Intel Xeon 6975P-C).", "r²SCAN+rVV10 single point, with a search for lower electronic states, 13 runs (123 to 128 atoms): 52 to 188 s each on 16 vCPUs (AMD EPYC, AMD EPYC 9755, Intel Xeon 6975P-C).", "r²SCAN+rVV10 relaxation of a molecule in the DFT code, with the learned potential PET-MAD choosing the steps (5 atoms): 15 s on 8 vCPUs (AMD EPYC).", "r²SCAN+rVV10 single point of a molecule in the DFT code, with a search for lower electronic states (5 atoms): 16 s on 8 vCPUs (AMD EPYC).", "r²SCAN+rVV10 search for saddles and their ends in the DFT code, with the learned potential PET-MAD choosing the steps, 2 runs (128 atoms): 834 to 2,273 s each on 16 vCPUs (AMD EPYC).", "rev-vdW-DF2 single point, with a search for lower electronic states, 2 runs (123 to 128 atoms): 49 to 79 s each on 16 vCPUs (AMD EPYC, AMD EPYC 9755).", "RPBE single point, with a search for lower electronic states, 2 runs (123 to 128 atoms): 24 to 48 s each on 16 vCPUs (AMD EPYC, AMD EPYC 9755).", "HSE06-D3(BJ) single point, with a search for lower electronic states (128 atoms): 16 s on one H100.", "ωB97M-V single point, with a search for lower electronic states (128 atoms): 56 s on one H100.", "rev-vdW-DF2 single point of a molecule in the DFT code, with a search for lower electronic states (5 atoms): 10 s on 8 vCPUs (AMD EPYC).", "RPBE single point of a molecule in the DFT code, with a search for lower electronic states (5 atoms): 5 s on 8 vCPUs (AMD EPYC).", "HSE06-D3(BJ) single point of a molecule in the DFT code, with a search for lower electronic states (5 atoms): 13 s on 8 vCPUs (AMD EPYC).", "HSE06-D3(BJ) single point, with a search for lower electronic states (123 atoms): 14 s on one H200.", "rev-vdW-DF2 single points on 3 structures in the DFT code, with a search for lower electronic states (128 atoms): 291 s on 16 vCPUs (AMD EPYC).", "RPBE single points on 3 structures in the DFT code, with a search for lower electronic states (128 atoms): 134 s on 16 vCPUs (AMD EPYC).", "HSE06-D3(BJ) single points on 3 structures in the DFT code, with a search for lower electronic states (128 atoms): 55 s on one H200.", "r²SCAN+rVV10 force constants by finite differences in the DFT code, 4 runs (123 to 128 atoms): 714 to 4,862 s each on 16 vCPUs (AMD EPYC 9755).", "r²SCAN+rVV10 force constants by finite differences in the DFT code (5 atoms): 65 s on 8 vCPUs (AMD EPYC)."]}